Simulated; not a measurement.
{"formula": "KZnPuS3", "space_group": "Cmcm", "property": "band gap", "method": {"name": "HSE06, without phonons or spin–orbit coupling", "program": "dft", "known_error": "We have no test on such magnets, and in our tests on four magnetic dioxides of actinides HSE06 missed the measured gap by 0.3 eV on average."}, "notes": ["The least direct gap is taken within one spin.", "Spin–orbit coupling, which is left out, splits a partly filled f shell, and may change this gap markedly.", "Coordinates of k are in the reciprocal axes of the conventional cell.", "The remaining notes are on the crystal's structure and ground state.", "A partly filled 5f shell has several states in r²SCAN, and a calculation can end in one that is up to 0.1 eV per atom above the lowest, with another gap and another ranking of the magnetic orders.", "r²SCAN puts the filled 5f levels of plutonium too high and the empty ones too low, so the real gap may be much wider than r²SCAN's.", "r²SCAN+rVV10 can choose the wrong magnetic order, or give one to a crystal that really has none."], "caution": "The crystal's structure or ground state is in some doubt; see the notes after the results.", "values": {"band_gap_eV": 2.23, "gap_type": "indirect", "valence_top_at": "Γ", "conduction_bottom_at": "zone-boundary point k = (0.5, 0.5, 0)", "least_direct_gap_eV": 2.36, "least_direct_gap_at": "zone-boundary point k = (0, 1, 0)", "band_gap_with_spin_orbit_eV": null}, "structure": {"cell": {"a": 4.032, "b": 13.737, "c": 10.824}, "sites": [["K", "4c", 0, 0.2563, 0.25], ["Zn", "4c", 0, 0.5385, 0.25], ["Pu", "4a", 0, 0, 0], ["S", "4c", 0, 0.9382, 0.25], ["S", "8f", 0, 0.372, 0.5714]], "relaxed_in": "r²SCAN+rVV10", "starting_structure": "a calculated one from the Alexandria database"}, "ground_state": {"method": "r²SCAN+rVV10", "program": "dft", "energy_above_hull_meV_per_atom": 33, "band_gap_eV": 0.54, "band_gap_with_spin_orbit_eV": 0.46, "magnetic_order": "ferromagnetic", "kind_of_order_is_decided_in_this_method": false}, "notes_on_the_results": {"notes": ["Both edges belong to the majority spin.", "HSE06 with spin–orbit coupling isn't set up here for magnets. The change that the coupling makes in r²SCAN+rVV10 would leave a gap of 2.15 eV, but what it does to this partly filled shell there needn't hold in HSE06.", "The remaining notes are on the crystal's structure and ground state.", "The ground state's moments on plutonium are the spins alone, without the orbital moments that spin–orbit coupling brings. The real moments on plutonium, and their order, may be quite different, or they may vanish.", "The magnetic order is undecided, since the lowest states are too close to rank with confidence."]}, "run_times": {"this_property": ["HSE06 single point with band energies, 2 runs (12 atoms, 24 k-points, bands at 4 k-points, spin-polarised): 4.3 to 11 min each on 16 vCPUs (Intel Xeon).", "PBEsol+U single point, 2 runs (12 atoms, 12 k-points, spin-polarised): 12 to 22 s each on 4 vCPUs (Intel Xeon).", "PBEsol+U search for the lowest filling of the orbitals (12 atoms, 12 k-points, spin-polarised, light settings): 79 s on 4 vCPUs (Intel Xeon).", "Together these used 4.1 vCPU-hours."]}}